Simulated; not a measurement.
{"formula": "Rb2NpCl4F2", "space_group": "C2/m", "property": "relaxed structure and formation energy", "method": {"name": "r²SCAN+U (U = 1 eV on Np)", "program": "dft", "known_error": "On 18 oxides and halides of Np and Pu in our tests, each left out of the fit of its elements' energies, it missed measured formation enthalpies by 0.04 eV per atom on average, but, partly against estimated enthalpies, it put some halides 0.05 to 0.27 too low."}, "notes": ["A learned potential took the relaxation's first steps, and DFT finished it. No distortion of lower symmetry was looked for, except any that an order of spins or orbitals brings, so the crystal may be unstable against one.", "The values with spin–orbit coupling rest on a further run, with no atom moved and the spins started along c. All the others leave it out.", "The hull is built from a list of measured and predicted phases of these elements, in the same method. Most of those were relaxed by a learned potential and then loosely by DFT, which in a few left the potential's cell as it was.", "The energies of the metals with a U, and of O₂, F₂ and Cl₂, each have a shift that is fitted to measured formation enthalpies.", "In our tests on halides, partly against estimated enthalpies, the method favoured trivalent Np too much, by up to 0.25 eV per atom, which bears on the energy above the hull.", "The formation energy is relative to bcc Rb, Np's fitted energy, Cl₂'s fitted energy and F₂'s fitted energy.", "Our list of phases has no other structure of this formula, so none was compared.", "The moments on neptunium are the spins alone, without the orbital moment, which opposes the spin and is usually as large or larger. The real moments on neptunium, and their order, may be quite different, or they may vanish.", "Neptunium has no stable isotope, so this crystal is radioactive.", "The formation energy isn't corrected for spin–orbit coupling.", "In our tests on NpO₂ and PuO₂, the gap in r²SCAN+U was 0.9 to 1.4 eV too narrow (against the measured gaps in McCleskey et al., J. Appl. Phys. 113, 013515, 2013).", "With spin–orbit coupling a gap in r²SCAN+U is usually too narrow, so it needn't be nearer the real one than the gap without.", "r²SCAN+U can choose the wrong magnetic order, or give one to a crystal that really has none."], "caution": "Some of these results are doubtful; see the notes after them.", "values": {"formation_energy_eV_per_atom": -2.703, "energy_above_hull_meV_per_atom": 13, "band_gap_eV": 2.53, "gap_is_direct": false, "least_direct_gap_eV": 2.57, "density_g_per_cm3": 3.97, "volume_Å3_per_atom": 27.29, "magnetic_order": "ferromagnetic", "kind_of_order_is_decided_in_this_method": false, "net_moment_μB_per_formula_unit": 3.0, "band_gap_with_spin_orbit_eV": 2.41, "dimensions_of_bonding": 3, "is_polar": false, "nearest_neighbours_Å": {"Np–F": 2.1, "Np–Cl": 2.66, "Rb–F": 2.86}, "neighbours": {"Rb": "1 F at 2.86 Å and 8 Cl at 3.44 to 3.61 Å", "Np": "2 F at 2.10 Å (180° apart) and 4 Cl at 2.66 Å [NpF₂Cl₄ octahedron, angles 87 to 93°]", "Cl": "1 Np at 2.66 Å and 4 Rb at 3.44 to 3.61 Å", "F": "1 Np at 2.10 Å and 1 Rb at 2.86 Å"}, "lowest_mixture_of_other_formulas": [{"formula": "Rb2NpCl6", "space_group": "P2_1/c", "share_of_atoms": 0.538, "formation_energy_eV_per_atom": -2.239, "structure_is_from": "Alexandria"}, {"formula": "RbNp3F13", "space_group": "Pmc2_1", "share_of_atoms": 0.291, "formation_energy_eV_per_atom": -3.896, "structure_is_by_analogy": true}, {"formula": "RbCl", "space_group": "Fm-3m", "share_of_atoms": 0.171, "formation_energy_eV_per_atom": -2.213, "structure_is_from": "the Materials Project"}], "energy_above_that_mixture_meV_per_atom": 13}, "structure": {"cell": {"a": 11.637, "b": 7.573, "c": 5.665, "beta": 100.24}, "sites": [["Rb", "4i", 0.3336, 0, 0.6785], ["Np", "2a", 0, 0, 0], ["Cl", "8j", 0.1038, 0.2552, 0.7942], ["F", "4i", 0.1421, 0, 0.2855]], "relaxed_in": "r²SCAN+U (U = 1 eV on Np)", "before_relaxation": {"source": "a calculated one from the Alexandria database", "space_group": "C2/m", "cell": {"a": 11.849, "b": 7.684, "c": 5.746, "beta": 99.66}, "sites": [["Rb", "4i", 0.3328, 0, 0.6809], ["Np", "2a", 0, 0, 0], ["Cl", "8j", 0.1025, 0.2524, 0.7966], ["F", "4i", 0.1382, 0, 0.2779]]}}, "notes_on_the_results": {"notes": ["The lowest orders that were compared lie within 1 meV per magnetic atom of each other, so in this method the crystal would order only below about 10 K, if at all, unless other pairs of spins couple more strongly.", "The magnetic order is undecided, since the lowest states are too close to rank with confidence.", "The gap depends on the order: in r²SCAN+U and on the same k-points, another state, with opposed spins and no net moment, has a gap that is 0.12 eV wider.", "Occupations of the f shells' natural orbitals, out of 1 for each spin, with U = 1 eV on Np: Np, majority 1.00 × 3, 0.16, 0.12 × 2, 0.00 and minority 0.12, 0.09, 0.08, 0.03 × 2, 0.02, 0.00. These 5f orbitals are found without spin–orbit coupling, which would mix them, so the real states are combinations of them.", "The electrons with a U may settle in several states, and this is the lowest that a search found in this cell.", "The band gap is indirect, from the zone-boundary point k = (0, 0, 0.5) to the zone-boundary point k = (0.5, 0.5, 0). Both edges of the gap belong to the majority spin. The least direct gap within one spin lies at the zone-boundary point k = (0.5, 0.5, −0.5). Here k is in the reciprocal axes of the conventional cell."]}, "run_times": {"relaxation_and_ground_state": ["The learned potential PET-OMat, first guess at the structure, which DFT may not use (9 atoms): 15 s on 4 vCPUs (Intel Xeon).", "r²SCAN+U single point, 15 runs: from 10 s (9 atoms, 30 k-points, light settings) to 61 s (9 atoms, 36 k-points, spin-polarised) on 4 vCPUs (Intel Xeon), summing to 6.8 min.", "r²SCAN+U single point, 6 runs (spin-polarised): from 10 s (18 atoms, 24 k-points, light settings) to 2.2 min (36 atoms, 60 k-points) on 16 vCPUs (Intel Xeon), summing to 4.5 min.", "r²SCAN+U search for the lowest filling of the orbitals, 2 runs (9 atoms, 12 k-points, spin-polarised, light settings): 23 to 39 s each on 4 vCPUs (Intel Xeon).", "r²SCAN+U relaxation (9 atoms, 36 k-points, spin-polarised, 6 steps): 25 s on 16 vCPUs (Intel Xeon).", "r²SCAN+U single point with band energies, 2 runs (9 atoms, 240 k-points, spin-polarised): 49 s (bands at 49 k-points) and 56 s (bands at 83 k-points) on 16 vCPUs (Intel Xeon).", "r²SCAN+U single point with band energies (9 atoms, 30 k-points, bands at 15 k-points, spin-polarised): 61 s on 4 vCPUs (Intel Xeon).", "r²SCAN+U+SOC single point with band energies, 2 runs (9 atoms, 30 k-points): 53 s (bands at 15 k-points) and 2.4 min (with a search for the band edges over many further k-points) on 16 vCPUs (Intel Xeon).", "Together these used 3.2 vCPU-hours."]}}